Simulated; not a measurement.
{"title": "Diffusion of Na through HfC, by Hf vacancies", "series": ["Guests in HfC, on the Hf site", "Na in conducting carbides, on a metal's site"], "method": "Plane-wave PAW DFT in our DFT code, in a neutral periodic cell of the ideal crystal, of fixed size, at 0 K, with no zero-point energy or spin–orbit coupling. The learned potentials PET-MAD-S 1.6 and PET-OMat-S 1.0 proposed starting structures, and give none of the values. r²SCAN relaxed them with quicker settings: a 2×2×2 k-mesh, a smearing of 0.2 eV, coarser grids, larger cores for a host's late metals, and plane waves that fade out around 390 eV. r²SCAN's energies are single points at those structures, on a 5×5×5 mesh (interpolated from a coarser one) with that cutoff at 390 eV and a search for lower electronic and magnetic states, and are extrapolated from a smearing of 0.1 eV to none. PBEsol, RPBE and optB86b-vdW gave single points on the coarse mesh, with spin only where r²SCAN has moments and with those structures stretched to each one's own lattice, and take r²SCAN's correction for the mesh.", "search": "As the barrier was high, each potential led a search of its own. In the one that is kept, the potential found 120 forms and tried 335 paths between them. Over both, r²SCAN made 93 relaxations, screened the saddles that could matter by single points, and made 71 climbing-image elastic bands, from bent starts. No saddle's vibrations were calculated. The search allows one vacancy, within 6.0 Å of the guest, and at most one host atom on a wrong site, so it leaves out clusters of vacancies. This is diffusion through the perfect lattice, while in a real film grain boundaries are often much faster.", "definitions": "The migration barrier is the highest saddle of the lowest path found on which the guest can travel without end, over the defect's lowest form. The pair has to travel as a whole, so the vacancy must also get round the guest, or leave it and come back. A binding energy is positive where the two attract. The activation energies are the highest saddle over the lone guest on its site, with and without the cost of making the vacancy, and hold at low temperature while few guests are paired. But where a vacancy costs less than the binding energy, most guests on these sites are paired in equilibrium, so the one with equilibrium vacancies counts from the pair, and equals the migration barrier. Clusters aren't allowed for. A guest that prefers another sort of site has to pay that difference too. A removed host atom goes to a reservoir at either of two limits. Each is where the host meets that pure element (hexagonal close-packed Hf; diamond) or, if that comes first, where the other element's vacancies cost nothing. Each method has its own limits, which are named as in r²SCAN. These are outer bounds, which ignore antisites, the host's other compounds and any that the guest would form. A relaxation volume is by how much the defect would swell a free crystal, and directions are on the conventional cell's three axes.", "known_errors": "Against measurements, the main method's activation energies with equilibrium vacancies, taken at a pure element's chemical potential or midway between the two and not at these records' narrower limits, were 51% off on average (2.25 eV, and at worst 101% too high, for Mo in MoSi₂) for 10 cases in TiC, ZrC, NbC, NiAl, MoSi₂, TiSi₂, CoSi₂ and TiN, and 9 were too high. That misses our mark for the values. The other functionals erred alike. The cell's size and the search's limits explain a part. The rest, which wasn't tested, is probably that real samples are off stoichiometry, and diffuse by clusters of defects or along boundaries. So diffusion in a real film may be many decades faster. The barrier wasn't checked apart from the other terms. In tests, a final mesh 1.6 times as dense moved 9 barriers by 0.01 eV on average (0.4% of their size, and 0.03 eV at most), and 21 vacancies' formation energies by 0.03 eV on average (1.4% of their size, and 0.13 eV at most). Cells of twice the size moved 14 barriers by 0.09 eV on average (3.0% of their size, and 0.39 eV at most), and 12 vacancies' formation energies by 0.07 eV on average (2.3% of their size, and 0.29 eV at most). VASP in our DFT code's place moved 7 barriers by 0.01 eV on average (0.3% of their size, and 0.02 eV at most), and 4 vacancies' formation energies by 0.01 eV on average (0.3% of their size, and 0.02 eV at most). The search can miss a lower path or form. Of 53 routes that a test searched again, twice as hard and with other potentials, 4 ended with a saddle or a resting form over 0.1 eV lower, and 2 with one that much higher, by up to 23% of the barrier. Binding energies are less sure in proportion. The denser mesh moved 7 of them by 0.03 eV on average (9% of their size, and 0.06 eV at most), and the larger cells moved 10 by 0.04 eV (10%, and 0.14 eV at most).", "host": {"name": "HfC", "structure": "rock salt", "space_group": "Fm-3m (225)", "r²SCAN lattice constants, Å": [4.641, 4.641, 4.641], "r²SCAN bulk modulus, GPa": 245, "supercell": "128 sites, at least 13.13 Å from their images", "formation energy, eV per atom": {"r²SCAN": -1.14, "PBEsol": -1.0, "RPBE": -0.97, "optB86b-vdW": -1.05}, "r²SCAN mean Bader charges, e": {"Hf": 2.07, "C": -2.07}, "r²SCAN chemical potentials, in eV from the pure elements'": {"Hf-rich (where C vacancies cost nothing)": {"Hf": -0.84, "C": -1.44}, "C-rich": {"Hf": -2.28, "C": 0.0}}}, "values": {"migration barrier, eV": {"r²SCAN": 5.19, "PBEsol": 5.88, "RPBE": 5.17, "optB86b-vdW": 5.26}, "vacancy's formation energy, eV": {"against pure Hf": {"r²SCAN": 9.13, "PBEsol": 9.01, "RPBE": 8.19, "optB86b-vdW": 9.04}, "Hf-rich (where C vacancies cost nothing)": {"r²SCAN": 8.29, "RPBE": 7.36, "optB86b-vdW": 8.36}, "C-rich": {"r²SCAN": 6.85, "RPBE": 6.24, "optB86b-vdW": 6.94}}, "activation energy with equilibrium vacancies, eV": {"Hf-rich (where C vacancies cost nothing)": {"r²SCAN": 11.08, "PBEsol": 10.94, "RPBE": 9.97, "optB86b-vdW": 11.07}, "C-rich": {"r²SCAN": 9.64, "PBEsol": 9.72, "RPBE": 8.85, "optB86b-vdW": 9.65}}, "the lone vacancy": "It rebuilds itself, which gains 0.72 eV in r²SCAN with the quicker settings. Empty or shared sites: Hf, C. An atom of C lies off the sites, 1.35 Å from an atom of C.", "binding energy of the lowest pair, eV": {"r²SCAN": 2.4}, "activation energy at a fixed concentration of vacancies, eV": {"r²SCAN": 2.79, "RPBE": 2.61, "optB86b-vdW": 2.7}, "the path's highest hop that moves the guest": {"in which": "the guest moves 3.01 Å, an atom of C moves 2.11 Å and an atom of C moves 2.11 Å", "its top over the lowest pair, eV": {"r²SCAN": 3.84, "PBEsol": 4.73, "RPBE": 3.9, "optB86b-vdW": 4.02}}, "directions": "That barrier is for travel in all three dimensions."}, "rates": {"about": "Each is log₁₀ of a rate in s⁻¹, as ν exp(−E/kT) with that functional's energy. ν is 3.5 THz, the frequency in a sine-shaped well of the limiting hop's r²SCAN height, length and mass. That leaves out the entropy and the number of equivalent hops, which can add two or more decades, and an error of 0.1 eV is 0.75 decades at 400 °C.", "one pair's passages over the highest saddle": {"100 °C": {"r²SCAN": -57.5, "PBEsol": -66.8, "RPBE": -57.2, "optB86b-vdW": -58.5}, "400 °C": {"r²SCAN": -26.3, "PBEsol": -31.5, "RPBE": -26.1, "optB86b-vdW": -26.8}, "800 °C": {"r²SCAN": -11.8, "PBEsol": -15.1, "RPBE": -11.7, "optB86b-vdW": -12.2}}}, "the lowest form, in r²SCAN": {"form": "The guest is on a site of Hf, 0.16 Å from its centre. Empty or shared sites: C (2.2 Å from the guest), C (2.2 Å from the guest), Hf (3.1 Å from the guest). An atom of C (3.7 Å from the guest) lies off the sites, 1.48 Å from an atom of C. An atom of C (3.7 Å from the guest) lies off the sites, 1.48 Å from an atom of C.", "guest's nearest atoms' distances, Å": {"C": [2.41, 2.41, 2.53, 2.53]}, "guest's Bader charge, e": 0.79, "guest's Bader volume, Å³": 8.0, "guest's moment, μB": 0.0, "relaxation volume, Å³": -0.7, "atoms around the guest (x y z from it, Å)": "C -2.41 0.06 -0.07; C 2.41 0.07 -0.06; C 0.00 2.53 -0.10; C 0.00 0.10 -2.53; Hf -2.41 0.11 2.18; Hf 2.41 -2.18 -0.11; Hf -2.41 -2.20 -0.13; Hf 2.41 0.13 2.20; Hf 2.29 2.41 -0.10; Hf -2.29 0.10 -2.41; Hf -2.29 2.42 -0.10; Hf 2.29 0.10 -2.42; Hf 0.00 2.55 2.18; Hf 0.00 -2.18 -2.55; Hf 0.00 2.40 -2.40"}, "the highest saddle, in r²SCAN": {"on a hop in which": "an atom of Hf moves 3.36 Å and an atom of C moves 1.48 Å", "guest's nearest atoms' distances, Å": {"C": [2.4, 2.41, 2.45, 2.45, 2.45, 2.8]}, "guest's Bader charge, e": 0.8, "guest's Bader volume, Å³": 7.1, "guest's moment, μB": 0.0, "relaxation volume, Å³": 8.7, "atoms around the guest (x y z from it, Å)": "C -0.01 2.40 0.00; C 0.10 -2.40 0.10; C -0.01 -0.03 -2.45; C -2.45 -0.02 -0.01; C 2.45 -0.01 -0.05; C 0.76 -2.38 1.25; Hf 2.29 2.29 -0.04; Hf -2.32 2.28 -0.03; Hf -0.01 2.28 -2.34; Hf -2.31 -0.03 -2.32; Hf 2.29 0.00 -2.35; Hf -2.38 -2.29 0.02; Hf -0.01 -2.31 -2.36; Hf -0.02 2.42 2.28; Hf 2.50 0.05 2.24; Hf 2.47 -2.30 -0.17; Hf -0.21 -1.41 3.08; Hf -2.59 0.02 2.26"}, "path": {"about": "Energies here are r²SCAN's with the quicker settings, over form A, which is the lowest with the final ones. These hops can be repeated without end, and each round advances the guest by 1.64 Å along [1 0 1] on average.", "forms": {"A": {"energy, eV": 0.0, "form": "The guest is on a site of Hf, 0.16 Å from its centre. Empty or shared sites: C (2.2 Å from the guest), C (2.2 Å from the guest), Hf (3.1 Å from the guest). An atom of C (3.7 Å from the guest) lies off the sites, 1.48 Å from an atom of C. An atom of C (3.7 Å from the guest) lies off the sites, 1.48 Å from an atom of C."}, "B": {"energy, eV": 0.28, "form": "The guest is on a site of Hf, 0.18 Å from its centre. Empty or shared sites: C (2.2 Å from the guest), C (2.2 Å from the guest), Hf (3.1 Å from the guest). An atom of C (2.8 Å from the guest) lies off the sites, 1.41 Å from an atom of C. An atom of C (3.5 Å from the guest) lies off the sites, 1.5 Å from an atom of C."}, "C": {"energy, eV": 0.24, "form": "The guest is on a site of Hf, 0.19 Å from its centre. Empty or shared sites: C (2.2 Å from the guest), C (2.2 Å from the guest), Hf (3.1 Å from the guest). An atom of C (2.9 Å from the guest) lies off the sites, 1.41 Å from an atom of C. An atom of C (3.5 Å from the guest) lies off the sites, 1.37 Å from an atom of C."}, "D": {"energy, eV": 0.17, "form": "The guest is on a site of Hf, 0.08 Å from its centre. Empty or shared sites: C (2.2 Å from the guest), Hf (3.2 Å from the guest). An atom of C (2.8 Å from the guest) lies off the sites, 1.32 Å from an atom of C."}, "E": {"energy, eV": 2.89, "form": "The guest is on a site of Hf, 0.44 Å from its centre. Empty or shared sites: C (2.5 Å from the guest), Hf (4.8 Å from the guest). An atom of C (2.1 Å from the guest) lies off the sites, 1.47 Å from an atom of C."}, "F": {"energy, eV": 0.12, "form": "The guest is on a site of Hf, 0.14 Å from its centre. Empty or shared sites: C (2.2 Å from the guest), Hf (3.1 Å from the guest). An atom of C (3.5 Å from the guest) lies off the sites, 1.33 Å from an atom of C."}}, "hops": [{"from": "A", "to": "B", "in which": "an atom of C moves 1.12 Å", "top, eV": 0.46}, {"from": "B", "to": "C", "in which": "an atom of C moves 0.78 Å and an atom of C moves 0.67 Å", "top, eV": 0.59}, {"from": "C", "to": "D", "in which": "an atom of C moves 1.73 Å", "top, eV": 1.17}, {"from": "D", "to": "E", "in which": "an atom of Hf moves 3.36 Å and an atom of C moves 1.48 Å", "top, eV": 5.24}, {"from": "E", "to": "D", "in which": "an atom of Hf moves 3.36 Å and an atom of C moves 1.48 Å", "top, eV": 5.24}, {"from": "D", "to": "F", "in which": "an atom of C moves 1.26 Å", "top, eV": 0.85}, {"from": "F", "to": "F", "in which": "the guest moves 3.01 Å, an atom of C moves 2.11 Å and an atom of C moves 2.11 Å", "top, eV": 3.92}, {"from": "F", "to": "D", "in which": "an atom of C moves 1.26 Å", "top, eV": 0.85}, {"from": "D", "to": "C", "in which": "an atom of C moves 1.73 Å", "top, eV": 1.17}, {"from": "C", "to": "B", "in which": "an atom of C moves 0.78 Å and an atom of C moves 0.67 Å", "top, eV": 0.59}, {"from": "B", "to": "A", "in which": "an atom of C moves 1.12 Å", "top, eV": 0.46}]}, "run_times": ["r²SCAN relaxation of the perfect supercell, in our DFT code (128 atoms): 133 s on 16 vCPUs (AMD EPYC).", "r²SCAN single points at the full cutoff, on the fine mesh with a search for lower electronic states, and on the coarse mesh, in our DFT code, 2 runs (127 to 128 atoms): 669 to 695 s each on 32 vCPUs (AMD EPYC).", "single points in PBEsol, RPBE, optB86b-vdW, in our DFT code, 2 runs (127 to 128 atoms): 291 to 339 s each on 8 vCPUs (AMD EPYC, Intel Xeon).", "relaxations of a reference crystal or molecule in each functional, in our DFT code, 8 runs (2 to 8 atoms): 4 to 20 s each on 8 vCPUs (AMD EPYC).", "a search for forms and paths with the learned potential PET-OMat-S 1.0, which only proposes structures (127 atoms): 4,062 s on 8 vCPUs (AMD EPYC).", "a stretch of the search for the lowest path, which is many r²SCAN relaxations and elastic bands, in our DFT code, 2 runs (127 atoms): 895 to 1,729 s each on one H100.", "a search for forms and paths with the learned potential PET-MAD-S 1.6, which only proposes structures (127 atoms): 8,732 s on 8 vCPUs (AMD EPYC).", "r²SCAN single points at the full cutoff, on the fine mesh with a search for lower electronic states, and on the coarse mesh, in our DFT code, 5 runs (127 to 128 atoms): 35 to 149 s each on one H100.", "single points in PBEsol, RPBE, optB86b-vdW, in our DFT code, 2 runs (127 to 128 atoms): 11 to 31 s each on one H100.", "a search for single sites' forms with the learned potential PET-OMat-S 1.0, which only proposes structures, 2 runs (127 to 128 atoms): 89 to 692 s each on 4 vCPUs (AMD EPYC).", "r²SCAN relaxations of one site, in our DFT code, 2 runs (127 to 128 atoms): 181 to 1,408 s each on 8 vCPUs (AMD EPYC, Intel Xeon 6975P-C)."]}